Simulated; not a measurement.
{"formula": "K2CeO3", "space_group": "C2/m", "property": "effective masses", "method": {"name": "r²SCAN without spin–orbit coupling or phonons, as the bare bands' conductivity masses, averaged over each edge's carriers at 300 K", "program": "The DFT code and BoltzTraP2 26.3.1"}, "notes": ["A carrier's mass is the harmonic mean over directions.", "The distance to the next band is the least at one k-point, among the states within 0.1 eV of the edge.", "A density-of-states mass gives the effective density of states at 300 K, and can lie under the conductivity mass where a band isn't parabolic.", "Values are capped at 50 mₑ. A heavier mass is only rough, and the interpolation's noise can make it far too light.", "Coordinates of k are in the reciprocal axes of the conventional cell.", "The remaining notes are on the crystal's structure and ground state.", "The gap in r²SCAN is typically 20 to 30% too narrow, by our tests."], "caution": "Some of these results are doubtful; see the notes after them.", "structure": {"cell": {"a": 6.267, "b": 10.814, "c": 6.565, "beta": 109}, "sites": [["K", "2a", 0, 0, 0], ["K", "2d", 0, 0.5, 0.5], ["K", "4g", 0, 0.344, 0], ["Ce", "4h", 0, 0.1673, 0.5], ["O", "4i", 0.1818, 0, 0.6942], ["O", "8j", 0.2397, 0.1931, 0.3047]], "relaxed_in": "r²SCAN", "starting_structure": "a calculated one, made by putting other elements into a structure from the Materials Project or the Crystallography Open Database and relaxing it with the learned potential PET-OMat"}, "values": {"electron_mass_mₑ": "over 50", "electron_masses_by_direction_mₑ": {"along a": 37, "along b": 37, "normal to the ab plane": "over 50"}, "electron_density_of_states_mass_mₑ": 23, "effective_density_of_conduction_states_at_300_K_per_cm3": 2.7e+21, "conduction_bottom_at": "zone-boundary point k = (0, 0, 0.5)", "distance_to_the_next_conduction_band_eV": 0.0, "hole_mass_mₑ": 7.1, "hole_masses_by_direction_mₑ": {"at 2° from a": 4.8, "along b": 6.8, "at 2° from the normal to the ab plane": 16}, "hole_density_of_states_mass_mₑ": 6.5, "effective_density_of_valence_states_at_300_K_per_cm3": 4.1e+20, "valence_top_at": "Γ", "distance_to_the_next_valence_band_eV": 0.0}, "ground_state": {"method": "r²SCAN", "program": "dft", "energy_above_hull_meV_per_atom": 0, "magnetic_order": "none"}, "notes_on_the_results": {"notes": ["Electrons, whose edge lies at the zone-boundary point k = (0, 0, 0.5): 36.8 mₑ along a, 37.4 along b and 570 normal to the ab plane, with a harmonic mean of 54. Their density-of-states mass, with all bands and valleys, is 22.9 mₑ. At the edge's own wavevector, the next band lies 0.14 eV higher. Among the states within 0.1 eV of the edge, that vertical distance falls to zero.", "The conduction band may be cerium's 4f, which r²SCAN misplaces."], "on_the_method": {"known_error": "We have no test on bands as narrow as its electrons' and holes', whose masses depend strongly on the functional, and whose real carriers often hop as small polarons."}}, "run_times": {"this_property": ["r²SCAN single point with band energies, 4 runs (12 atoms, 45 k-points): from 7 s (bands at 84 k-points) to 19 s (bands at 320 k-points) on 16 vCPUs, summing to 57 s.", "BoltzTraP2, band interpolation and Boltzmann transport (12 atoms, 17 bands, 344 irreducible k-points): 8 s on 4 vCPUs (AMD EPYC).", "Together these used 16 vCPU-minutes."]}}